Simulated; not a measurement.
{"formula": "Co2Zn3Si", "space_group": "Fd-3m", "property": "electric field gradients and quadrupole couplings", "method": {"name": "r²SCAN", "program": "dft", "known_error": "In our tests on 74 crystals, none a known magnet or with a U, 83 quadrupole couplings lay typically 10% from the measured ones, but small ones can be far off, and in four salts with nearly degenerate d orbitals Fe's Mössbauer splittings were mostly 1.6 to 3 times too large."}, "notes": ["The gradients are for atoms at rest. Vzz is the tensor's principal value of largest size. A coupling is the size of eQVzz/h, for the isotope's tabulated quadrupole moment Q (Stone, IAEA, INDC(NDS)-0833, 2021).", "The gradients are those of the magnetic state, whose order, uneven filling of the orbitals or slight distortion can give a site a gradient or an asymmetry that the structure's symmetry forbids. Where it makes a site's atoms differ, the largest is given. An NQR line leaves out the hyperfine field of that order, which would split it.", "The remaining notes are on the crystal's structure and ground state.", "r²SCAN puts the magnetic metals Cr, Fe and Co too low in energy beside many of their compounds, so one that has been made can seem unstable, most of all where that element is among its competing phases.", "r²SCAN can give a metal moments that are too large, or that the real one lacks, and can choose the wrong order."], "caution": "Some of these results are doubtful; see the notes after them.", "structure": {"origin_choice": 2, "cell": {"a": 10.553}, "sites": [["Co", "32e", 0.2099, 0.2099, 0.2099], ["Zn", "48f", 0.437, 0.125, 0.125], ["Si", "16c", 0, 0, 0]], "relaxed_in": "r²SCAN", "starting_structure": "a guess, made by putting other elements into another crystal's structure, and relaxing or resizing it with learned potentials"}, "values": {"sites": {"Co": {"Vzz_1e21_V_per_m2": -1.55, "asymmetry": 0.0, "Vzz_axis": "along ⟨111⟩", "isotope": "59Co", "quadrupole_coupling_size_MHz": 15.7, "highest_NQR_line_MHz": 3.37}, "Zn": {"Vzz_1e21_V_per_m2": -6.74, "asymmetry": 0.51, "isotope": "67Zn", "quadrupole_coupling_size_MHz": 19.9, "highest_NQR_line_MHz": 5.7}, "Si": {"Vzz_1e21_V_per_m2": -5.01, "asymmetry": 0.0}}}, "ground_state": {"method": "r²SCAN", "program": "dft", "energy_above_hull_meV_per_atom": 8, "magnetic_order": "antiferromagnetic"}, "notes_on_the_results": {"notes": ["Among the atoms of Co, Vzz lies along 4 different directions.", "By Löwdin's projections, Co's d orbitals hold 8.15 electrons, and dxy + dx²−y² − (dxz + dyz)/2 − dz² is +0.08, with z along the axis of Vzz. These counts move charge from anions to cations, so they compare only between sites with like neighbours, and to about 0.03 electron. A positive imbalance makes Vzz more positive, but uneven p orbitals, which aren't counted, often outweigh it.", "At Zn and Si, a coarser mesh of k-points may change the gradient by up to a quarter, or by 0.04 × 10²¹ V/m² where it is small."]}, "run_times": {"this_property": ["r²SCAN single point with electric field gradients, 2 runs (24 atoms, spin-polarised): 37 s (7×7×7 k-mesh) and 81 s (9×9×9 k-mesh) on 16 vCPUs (AMD EPYC).", "r²SCAN single point (24 atoms, 7×7×7 k-mesh, spin-polarised): 51 s on 16 vCPUs (AMD EPYC).", "Together these used 45 vCPU-minutes."]}}